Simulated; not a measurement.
{"formula": "C11H14BrNO3S", "space_group": "P-1", "property": "refractive index and optical absorption", "method": {"name": "r²SCAN+rVV10 by independent particles, moved to HSE06's gap, without excitons, local fields, phonons or spin–orbit coupling", "program": "dft", "known_error": "In our tests on three crystals of molecules or rare-gas atoms the refractive index was 6 to 9% too high, partly because their relaxed cells are denser than the measured ones."}, "notes": ["Local fields, which are strong in a molecule or a molecular ion, would lower the index most along its bonds, and can halve the birefringence, though they hardly changed a carbonate's.", "The onsets rest on HSE06's gap, which is too narrow in such crystals, and leave out excitons, which lower a real edge and so take back much of that error, or reverse it. In our two tests, that gap lay 0.3 and 0.4 eV above the measured edge of absorption.", "Coordinates of k are in the reciprocal axes of the conventional cell.", "The remaining notes are on the crystal's structure and ground state.", "In a crystal of molecules, the gap in r²SCAN+rVV10 was typically 35 to 45% narrower than by G₀W₀ in our tests."], "values": {"refractive_index_at_long_wavelengths": 1.71, "electronic_permittivity": 2.92, "refractive_index_at_589_nm": 1.74, "refractive_index_at_589_nm_by_polarisation": {"at 50° from c": 1.61, "at 33° from a": 1.76, "at 30° from b": 1.85}, "birefringence_at_long_wavelengths": 0.208, "birefringence_at_589_nm": 0.238, "abbe_number": 31, "onset_of_direct_absorption_at_1_per_μm_eV": 4.91, "onset_above_band_gap_eV": 0.16, "onset_of_direct_absorption_at_10_per_μm_eV": 5.03, "direct_absorption_at_589_nm_per_μm": 0, "efficiency_of_an_ideal_solar_cell_0.5_μm_thick_by_direct_absorption_percent": 0.0}, "structure": {"cell": {"a": 5.792, "b": 10.788, "c": 10.788, "alpha": 67.94, "beta": 79.37, "gamma": 87.62}, "sites": [["C", "2i", 0.0023, 0.2049, 0.1658], ["C", "2i", 0.0132, 0.594, 0.7895], ["C", "2i", 0.0921, 0.2854, 0.221], ["C", "2i", 0.1525, 0.1705, 0.5964], ["C", "2i", 0.1921, 0.7539, 0.8966], ["C", "2i", 0.2079, 0.5518, 0.8514], ["C", "2i", 0.2993, 0.634, 0.9046], ["C", "2i", 0.4227, 0.7961, 0.5109], ["C", "2i", 0.4038, 0.1759, 0.6219], ["C", "2i", 0.4305, 0.285, 0.6774], ["C", "2i", 0.4522, 0.0397, 0.7245], ["H", "2i", 0.0199, 0.1529, 0.6879], ["H", "2i", 0.0865, 0.1119, 0.1718], ["H", "2i", 0.119, 0.2669, 0.5204], ["H", "2i", 0.1323, 0.0928, 0.5568], ["H", "2i", 0.2423, 0.2532, 0.2705], ["H", "2i", 0.191, 0.068, 0.8752], ["H", "2i", 0.2421, 0.7937, 0.4963], ["H", "2i", 0.2871, 0.4573, 0.858], ["H", "2i", 0.3001, 0.2743, 0.768], ["H", "2i", 0.4528, 0.6064, 0.9519], ["H", "2i", 0.4089, 0.3827, 0.5995], ["H", "2i", 0.3955, 0.7172, 0.2965], ["H", "2i", 0.4397, 0.8714, 0.5537], ["H", "2i", 0.459, 0.6986, 0.5841], ["O", "2i", 0.1167, 0.8647, 0.079], ["O", "2i", 0.4089, 0.0386, 0.3016], ["O", "2i", 0.5235, 0.8084, 0.003], ["N", "2i", 0.3173, 0.0066, 0.8538], ["S", "2i", 0.2977, 0.8539, 0.9721], ["Br", "2i", 0.117, 0.5166, 0.283]], "relaxed_in": "r²SCAN+rVV10", "starting_structure": "a measured one from the Crystallography Open Database"}, "ground_state": {"method": "r²SCAN+rVV10", "program": "dft", "energy_above_hull_meV_per_atom": 221, "magnetic_order": "none"}, "notes_on_the_results": {"notes": ["Every transition is moved up by 0.87 eV, which makes the least direct gap 4.81 eV, as in HSE06. The band gap in HSE06 is 4.75 eV, and without phonons nothing is absorbed between the two.", "The transition across r²SCAN+rVV10's least direct gap, at the zone-boundary point k = (0.5, 0, 0.5), is forbidden or nearly so: its Kane energy 2|p|²/m is under 0.01 eV. The first transition at that point whose mean Kane energy is 1 eV or more lies 0.26 eV higher.", "Some polarisation reaches 1 per μm at 4.87 eV, and at 5.25 eV all of them do, a spread of 0.38 eV. The first polarisation lies at 35° from b and the last at 50° from a, 89° apart.", "Up to 12 eV, the mean ε₂, smoothed by 0.1 eV, has 5 peaks, of which the lowest in energy and the most prominent are 3.4 at 5.2 eV, 1.4 at 7.2 eV, 2.9 at 9.7 eV and 2.9 at 11.3 eV.", "The remaining notes are on the crystal's structure and ground state.", "Its volume ends 8% smaller than in the measured structure from which it began. The calculation leaves out thermal and zero-point expansion."]}, "run_times": {"this_property": ["HSE06 single point with band energies (62 atoms, 12 k-points, bands at 4 k-points): 16 s on 32 vCPUs (AMD EPYC).", "r²SCAN+rVV10 single point with independent-particle optics (62 atoms, 36 k-points, 18-point k-mesh for the optics, 243 bands, k·p interpolation between the k-points): 72 s on 16 vCPUs (Intel Xeon).", "r²SCAN+rVV10 single point with independent-particle optics (62 atoms, 36 k-points, 1 k-point for the optics, 94 empty bands): 41 s on 16 vCPUs (Intel Xeon).", "Together these used 39 vCPU-minutes."]}}